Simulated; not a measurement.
{"formula": "Cs2Po2Se3", "space_group": "C2/m", "property": "band gap", "method": {"name": "HSE06, without phonons or spin–orbit coupling, but for the values that name the coupling", "program": "dft", "known_error": "In our tests HSE06 closed several narrow gaps, of up to 0.3 eV, and an optical one of 0.75 eV. A zero can also be false where the real crystal has a lower symmetry."}, "notes": ["The calculation keeps the crystal's symmetry, so it could miss a gap that needs orbitals or charges to order, or atoms to pair.", "The change that spin–orbit coupling makes to the gap is from HSE06 made self-consistent with it.", "A gap that the coupling opens usually lies between inverted bands.", "The remaining notes are on the crystal's structure and ground state.", "Nearly all the compounds of Po from which the hull is built are copies of like elements' compounds, so a missing competing phase is likelier than usual.", "The ground state's two gaps alone don't show whether spin–orbit coupling has inverted the bands."], "caution": "The crystal's structure or ground state is in some doubt; see the notes after the results.", "structure": {"cell": {"a": 13.811, "b": 5.586, "c": 7.11, "beta": 77.07}, "sites": [["Cs", "4i", 0.4002, 0, 0.7832], ["Po", "4i", 0.146, 0, 0.6481], ["Se", "2a", 0, 0, 0], ["Se", "4i", 0.3077, 0, 0.3079]], "relaxed_in": "r²SCAN+rVV10", "starting_structure": "a guess, made by putting other elements into another crystal's structure, with its cell estimated from like compounds, by learned potentials and a fit to DFT's volumes"}, "values": {"band_gap_eV": 0.0, "band_gap_with_spin_orbit_eV": 0.27}, "ground_state": {"method": "r²SCAN+rVV10", "program": "dft", "energy_above_hull_meV_per_atom": 29, "band_gap_eV": 0.0, "band_gap_with_spin_orbit_eV": 0.07, "magnetic_order": "none"}, "notes_on_the_results": {"notes": ["The bands touch, cross or nearly do, so any gap is under 0.05 eV.", "The band edges aren't followed once the gap has closed, so how far the bands overlap or have crossed is unknown.", "The remaining notes are on the crystal's structure and ground state.", "The crystal's relaxation moved far from the starting structure.", "The ground state's bands, in r²SCAN+rVV10, touch or overlap only slightly, and that functional can close a real gap."]}, "run_times": {"this_property": ["HSE06 single point with band energies, 7 runs (7 atoms, 64 k-points): from 21 s (bands at 7 k-points) to 36 s (bands at 16 k-points) on 16 vCPUs (AMD EPYC), summing to 2.9 min.", "HSE06+SOC single point with band energies, 4 runs (7 atoms, 64 k-points): from 11 min (bands at 3 k-points) to 26 min (bands at 17 k-points) on 32 vCPUs (AMD EPYC), summing to 76 min.", "Together these used 41 vCPU-hours."]}}